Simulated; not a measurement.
{"formula": "Mg8Ni2In", "space_group": "C2/m", "property": "Bader charges", "method": {"name": "r²SCAN, with Bader's analysis of the density", "program": "our DFT code", "known_error": "In our tests on over 100 crystals, our DFT code's and VASP's mean charges of an element differed by 0.01 e in the median, and by about 0.3 e at most, in perchlorates, where our DFT code's match a calculation with all the electrons."}, "notes": ["Sites are numbered by element in the order of the structure's list, and are given only where an element's atoms differ by 0.05 e or more.", "A Bader charge is not an oxidation state: in a salt it's usually smaller, and in an alloy it also counts how the atoms share the space.", "Our own script averages the atoms' charges, and gives any maximum of the density on a bond between two like atoms of a non-metal or metalloid to those atoms.", "Electrons between the atoms, as in an electride, count as an atom's unless the density has a maximum there."], "values": {"mean_charges_e": {"Mg": 1.38, "Ni": -4.1, "In": -2.85}, "charges_of_unlike_sites_e": {"Mg1": 1.38, "Mg2": 1.4, "Mg3": 1.42, "Mg4": 1.32}, "mean_basin_volumes_Å3": {"Mg": 8.0, "Ni": 47.2, "In": 50.0}}, "structure": {"cell": {"a": 14.791, "b": 4.426, "c": 6.928, "beta": 113.1}, "sites": [["Mg", "4i", 0.1181, 0, 0.4723], ["Mg", "4i", 0.1826, 0, 0.9327], ["Mg", "4i", 0.3285, 0, 0.7463], ["Mg", "4i", 0.4604, 0, 0.2677], ["Ni", "4i", 0.2982, 0, 0.3355], ["In", "2a", 0, 0, 0]], "relaxed_in": "r²SCAN", "starting_structure": "a calculated one from the Alexandria database"}, "ground_state": {"method": "r²SCAN", "program": "our DFT code", "energy_above_hull_meV_per_atom": 40, "magnetic_order": "none"}, "run_times": {"this_property": ["Our DFT code, r²SCAN single point with Bader charges (11 atoms, 432 k-points): 18 s on 16 vCPUs (AMD EPYC)."]}}